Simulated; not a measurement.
{"formula": "CaMg(TeO3)2", "space_group": "C2/c", "property": "dielectric response", "method": {"name": "r²SCAN perturbation theory, at 0 K", "program": "dft", "known_error": "In our tests against measurements, in r²SCAN, electronic permittivities of main-group and closed-shell compounds were typically 4% too high (65 crystals), and static ones under 20 were 4% off (85, mostly measured at room temperature)."}, "notes": ["The indices and the reflectance, at normal incidence, hold well below the gap and above the vibrations, and the polarisability is by Clausius and Mossotti's relation. A single permittivity is a mean over directions, and the single index and the reflectance follow from the mean electronic permittivity. The principal indices are listed lowest first, and the birefringence is their spread.", "Tensors have x along a and y in the plane of a and b, and a Born tensor is that of the atom at its site's listed position, with a row for each direction of the field. An element's sites are numbered in the structure's order.", "The listed frequencies are harmonic, at Γ and transverse, with each degenerate set given once. Stability away from Γ wasn't calculated.", "The values leave out spin–orbit coupling.", "The remaining notes are on the crystal's structure and ground state.", "The gap in r²SCAN is typically 20 to 30% too narrow, by our tests."], "structure": {"cell": {"a": 10.195, "b": 10.323, "c": 7.005, "beta": 116.17}, "sites": [["Ca", "4e", 0, 0.0597, 0.25], ["Mg", "4e", 0, 0.7418, 0.25], ["Te", "8f", 0.1951, 0.3622, 0.2709], ["O", "8f", 0.099, 0.1207, 0.6469], ["O", "8f", 0.1288, 0.367, 0.9789], ["O", "8f", 0.1912, 0.1829, 0.301]], "relaxed_in": "r²SCAN", "starting_structure": "a calculated one from the Alexandria database"}, "values": {"static_permittivity": 8.67, "electronic_permittivity": 3.25, "ionic_permittivity": 5.42, "refractive_index": 1.8, "principal_refractive_indices": [1.767, 1.783, 1.856], "birefringence": 0.089, "reflectance_below_the_gap": 0.082, "electronic_polarisability_Å3_per_formula_unit": 16.9, "static_permittivity_tensor": [[7.52, 0, -1.07], [0, 5.72, 0], [-1.07, 0, 12.8]], "electronic_permittivity_tensor": [[3.22, 0, 0.1], [0, 3.12, 0], [0.1, 0, 3.4]], "born_charges_e": [{"site": "Ca", "mean": 2.51, "tensor": [[2.66, 0, 0.17], [0, 2.71, 0], [0.1, 0, 2.17]]}, {"site": "Mg", "mean": 2.1, "tensor": [[2.24, 0, -0.18], [0, 1.66, 0], [0.31, 0, 2.41]]}, {"site": "Te", "mean": 2.99, "tensor": [[2.56, 0.33, 0.16], [0.46, 2.68, -0.62], [0.01, -0.48, 3.72]]}, {"site": "O1", "mean": -1.84, "tensor": [[-2.75, -0.09, -0.08], [-0.58, -1.34, -0.03], [-0.43, -0.02, -1.43]]}, {"site": "O2", "mean": -1.66, "tensor": [[-1.02, -0.05, -0.08], [-0.14, -1.1, 0.36], [0.2, -0.27, -2.85]]}, {"site": "O3", "mean": -1.8, "tensor": [[-1.24, -0.7, 0], [-0.34, -2.42, 0.23], [0.02, 0.5, -1.73]]}], "infrared_active_frequencies_cm-1": [37, 69, 99, 107, 130, 134, 139, 166, 168, 193, 286, 293, 296, 322, 331, 360, 365, 409, 416, 458, 459, 601, 655, 728, 732, 804, 831], "permittivity_that_each_adds": [0.64, 0.0, 0.07, 0.05, 0.32, 0.14, 1.6, 0.37, 0.0, 0.06, 0.11, 0.48, 0.11, 0.17, 0.13, 0.0, 0.1, 0.13, 0.03, 0.17, 0.01, 0.34, 0.05, 0.12, 0.12, 0.1, 0.01], "other_optical_frequencies_cm-1": [64, 78, 86, 91, 94, 118, 135, 149, 153, 180, 193, 197, 249, 276, 302, 313, 328, 349, 360, 383, 409, 411, 464, 481, 625, 655, 718, 736, 806, 812], "highest_polar_longitudinal_frequency_cm-1": 863}, "ground_state": {"method": "r²SCAN", "program": "dft", "energy_above_hull_meV_per_atom": 95, "magnetic_order": "none"}, "notes_on_the_results": {"notes": ["Of the 5.42 that the ions add to the mean permittivity, 1.60 comes from the vibration at 139 cm⁻¹ (kinetic energy 79% O and 13% Mg), 0.64 from that at 37 cm⁻¹ (80% Te and 18% O) and 0.48 from that at 293 cm⁻¹ (81% O and 14% Te). The polar vibrations' mean frequency, weighted by what each adds and taken over inverse squares, is 93 cm⁻¹.", "The lowest optical vibration's kinetic energy is 80% Te and 18% O, and the highest one's 92% O.", "The structure's symmetry forbids piezoelectricity."]}, "run_times": {"this_property": ["r²SCAN DFPT Γ-point phonons, permittivity and Born charges with their ground state (20 atoms, 36 k-points, further k-points of its own for the field's response): 60 s on 16 vCPUs (Intel Xeon)."]}}